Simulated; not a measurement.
{"formula": "Ta2MnB2", "space_group": "P4/mbm", "property": "magnetic moments under pressure", "method": {"name": "r²SCAN, from cells of slightly less and more volume with the shape and atoms relaxed, at 0 K", "program": "dft", "known_error": "In our tests of r²SCAN on three strongly magnetic metals, the net moment's fall with pressure was within 12% of the measured one in two of them, but three times too small in YFe₂, and in 29 crystals whose d ln m/d ln V was 1 or more, another meta-GGA found no magnetic order in half, and typically differed by a factor of two in the rest."}, "notes": ["The values leave out spin–orbit coupling.", "The remaining notes are on the crystal's structure and ground state.", "r²SCAN can give a metal moments that are too large, or that the real one lacks, and can choose the wrong order."], "values": {"log_moment_slope_with_log_volume": 8.08, "hydrostatic_bulk_modulus_GPa": 255}, "structure": {"cell": {"a": 5.821, "c": 3.304}, "sites": [["Ta", "4g", 0.18, 0.68, 0], ["Mn", "2b", 0, 0, 0.5], ["B", "4h", 0.3873, 0.8873, 0.5]], "relaxed_in": "r²SCAN", "starting_structure": "a calculated one, made by putting other elements into a structure from the Materials Project or the Crystallography Open Database and relaxing it with the learned potential PET-OMat"}, "ground_state": {"method": "r²SCAN", "program": "dft", "energy_above_hull_meV_per_atom": 10, "magnetic_order": "antiferromagnetic"}, "notes_on_the_results": {"notes": ["With 2% less and more volume (steps of 0.02 in ln V), and the shape and atoms relaxed, in the same magnetic order, the pressure changes by +5.43 and −4.76 GPa, which is a bulk modulus of 255 GPa. Each 1% of volume changes a by 0.34% and c by 0.32%.", "The integral of the spin density's size, which is 0.35 μB per atom, changes by −14.72% when squeezed and by +17.60% when stretched, so d ln m/d ln V is 8.08."]}, "run_times": {"this_property": ["r²SCAN relaxation in a fixed cell, 8 runs (20 atoms, 400 k-points, spin-polarised): from 42 s to 2.0 min (both of those: 3 steps) on 16 vCPUs, summing to 8.3 min."]}}